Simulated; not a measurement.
{"series": "Permittivity and gap: perovskite SrTiO₃ with 1 Al for Ti in 8 formula units, made neutral, in the lowest arrangement found, stress-free", "what_changes": "what makes it neutral", "about": "These values are gathered from the members' own records, and the series may have further members that aren't given here. A pair of members is compared in the methods that have both. The methods disagree on it if two put it in opposite orders, each by more than any stated margin, and it's otherwise too close to tell if one is within that margin. Signs are counted likewise. A percentage is null where the mean size is within the margin. Agreement between methods doesn't show that they're right.", "quantities": [{"quantity": "1000 over the mean static permittivity", "methods_and_checks": ["DFT in VASP at 0 K, in small ordered cells, from structures that the learned potential PET-MAD proposed. Each functional has its own relaxations. A ferroelectric cell's permittivity is that of one frozen domain. So a dopant or strain that makes it more polar can lower it here, and yet raise it at room temperature, by bringing the Curie point nearer. No such permittivity has a check against measurements. Of the checks against measurements that bear on such cells, r²SCAN+rVV10 passed 2 and missed 3, as the members' records say. It missed the check of changes with doping and alloying. A doped cell is one arrangement in one shape of cell, either of which can decide the sign of a change. Undoped SrTiO₃ is slightly ferroelectric here in r²SCAN+rVV10 and PBEsol, but not in the LDA, so a change that undoes this can raise its permittivity. The real crystal isn't polar even when cold, because of its ions' quantum motion, which is left out here."], "members": [{"member": "1 F for O", "note": "By formal charges, its ions' shifts give a polarisation in µC/cm² of 8.4 in r²SCAN+rVV10, 11 in PBEsol and 7 in the LDA. Its own record lists a doubt.", "r²SCAN+rVV10": 5.2, "PBEsol": 4.9, "LDA": 6.6}, {"member": "1 Nb for Ti", "note": "As the cell repeats, its added Nb and Al atoms form endless rows of sites under 4 Å apart. By formal charges, its ions' shifts give a polarisation in µC/cm² of 4.9 in r²SCAN+rVV10, 6 in PBEsol and 3.3 in the LDA. Its own record lists a doubt.", "r²SCAN+rVV10": 5.4, "PBEsol": 4.3, "LDA": 5.7}, {"member": "1 Ta for Ti", "note": "As the cell repeats, its added Ta and Al atoms form endless rows of sites under 4 Å apart. By formal charges, its ions' shifts give a polarisation in µC/cm² of 4.8 in r²SCAN+rVV10, 5.9 in PBEsol and 3.5 in the LDA. Its own record lists a doubt.", "r²SCAN+rVV10": 5.6, "LDA": 6.4}, {"member": "1 interstitial H", "note": "By formal charges, its ions' shifts give a polarisation in µC/cm² of 9.5 in r²SCAN+rVV10, 11.5 in PBEsol and 7.7 in the LDA. Its own record lists a doubt.", "r²SCAN+rVV10": 3.9, "PBEsol": 2.9, "LDA": 6.7}]}, {"quantity": "the permittivity between fields of ±1 MV/cm along the most polarisable axis", "methods_and_checks": ["DFT in VASP at 0 K, in small ordered cells, from structures that the learned potential PET-MAD proposed. Each functional has its own relaxations. Of the checks against measurements that bear on such cells, r²SCAN+rVV10 passed none and missed 1, as the members' records say. A doped cell is one arrangement in one shape of cell, either of which can decide the sign of a change."], "members": [{"member": "1 F for O", "note": "Its own record lists a doubt.", "r²SCAN+rVV10": 131.0, "PBEsol": 142.0, "LDA": 114.0}, {"member": "1 Nb for Ti", "note": "As the cell repeats, its added Nb and Al atoms form endless rows of sites under 4 Å apart. Its own record lists a doubt.", "r²SCAN+rVV10": 148.0, "PBEsol": 158.0, "LDA": 126.0}, {"member": "1 Ta for Ti", "note": "As the cell repeats, its added Ta and Al atoms form endless rows of sites under 4 Å apart. Its own record lists a doubt.", "r²SCAN+rVV10": 147.0, "LDA": 126.0}, {"member": "1 interstitial H", "note": "Its own record lists a doubt.", "r²SCAN+rVV10": 154.0, "PBEsol": 171.0, "LDA": 131.0}]}, {"quantity": "the gap, in eV", "methods_and_checks": ["DFT in VASP at 0 K, in small ordered cells, from structures that the learned potential PET-MAD proposed. Each functional has its own relaxations, but for the hybrids and any G₀W₀, which are on the r²SCAN+rVV10 structures. Of the checks against measurements that bear on such cells, HSE06 passed 1 and missed none, as the members' records say. A doped cell is one arrangement in one shape of cell, either of which can decide the sign of a change."], "members": [{"member": "1 F for O", "note": "Its own record lists a doubt.", "r²SCAN+rVV10": 2.18, "PBEsol": 1.83, "LDA": 1.83, "HSE06": 3.31, "dielectric-dependent hybrid": 3.37}, {"member": "1 Nb for Ti", "note": "As the cell repeats, its added Nb and Al atoms form endless rows of sites under 4 Å apart. Its own record lists a doubt.", "r²SCAN+rVV10": 2.29, "PBEsol": 1.95, "LDA": 1.91, "HSE06": 3.38, "dielectric-dependent hybrid": 3.42}, {"member": "1 Ta for Ti", "note": "As the cell repeats, its added Ta and Al atoms form endless rows of sites under 4 Å apart. Its own record lists a doubt.", "r²SCAN+rVV10": 2.3, "PBEsol": 1.96, "LDA": 1.91, "HSE06": 3.42, "dielectric-dependent hybrid": 3.48}, {"member": "1 interstitial H", "note": "Its own record lists a doubt.", "r²SCAN+rVV10": 2.19, "PBEsol": 1.85, "LDA": 1.84, "HSE06": 3.31, "dielectric-dependent hybrid": 3.36}], "agreement": {"margin": 0.02, "all methods": {"on_each_member's_sign": {"agree": 4, "disagree": 0}, "on_each_pair's_order": {"agree": 4, "disagree": 0, "too_close_to_tell": 2}}, "PBEsol against r²SCAN+rVV10": {"on_each_member's_sign": {"agree": 4, "disagree": 0}, "on_each_pair's_order": {"agree": 4, "disagree": 0, "too_close_to_tell": 2}, "mean_difference": -0.342, "mean_absolute_difference_as_percent_of_the_mean_size": 15.3, "mean_absolute_difference_in_changes_between_members_as_percent_of_their_mean_size": 6.5}, "LDA against r²SCAN+rVV10": {"on_each_member's_sign": {"agree": 4, "disagree": 0}, "on_each_pair's_order": {"agree": 4, "disagree": 0, "too_close_to_tell": 2}, "mean_difference": -0.367, "mean_absolute_difference_as_percent_of_the_mean_size": 16.4, "mean_absolute_difference_in_changes_between_members_as_percent_of_their_mean_size": 32.6}, "HSE06 against r²SCAN+rVV10": {"on_each_member's_sign": {"agree": 4, "disagree": 0}, "on_each_pair's_order": {"agree": 4, "disagree": 0, "too_close_to_tell": 2}, "mean_difference": 1.11, "mean_absolute_difference_as_percent_of_the_mean_size": 49.8, "mean_absolute_difference_in_changes_between_members_as_percent_of_their_mean_size": 26.1}, "dielectric-dependent hybrid against r²SCAN+rVV10": {"on_each_member's_sign": {"agree": 4, "disagree": 0}, "on_each_pair's_order": {"agree": 4, "disagree": 0, "too_close_to_tell": 2}, "mean_difference": 1.17, "mean_absolute_difference_as_percent_of_the_mean_size": 52.1, "mean_absolute_difference_in_changes_between_members_as_percent_of_their_mean_size": 41.3}}}]}